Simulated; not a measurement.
{"formula": "La2WN3", "space_group": "Immm", "property": "relaxed structure and formation energy", "method": {"name": "r²SCAN", "program": "dft", "known_error": "On compounds other than oxides and halides in our tests, it missed measured formation enthalpies by 0.06 eV per atom and volumes by 1.6% on average. Its competing phases and elements may have used any of our builds. Put on one zero, their energies agreed within 0.13 meV per atom in nine of ten, but about one magnetic run in fifty ended in another state."}, "notes": ["A learned potential took the relaxation's first steps, and DFT finished it. No distortion of lower symmetry was looked for, except any that an order of spins or orbitals brings, so the crystal may be unstable against one.", "The values with spin–orbit coupling rest on a further run, with no atom moved. All the others leave it out.", "The hull is built from a list of measured and predicted phases of these elements, in the same method. Most of those were relaxed by a learned potential and then loosely by DFT, which in a few left the potential's cell as it was.", "In our tests the cohesive energies of 22 transition metals missed by 0.4 eV per atom on average, and a compound carries its elements' errors in proportion.", "The states at the Fermi level are averaged over about 0.1 eV.", "A label such as N1 counts that element's sites, in the structure's order.", "The formation energy is relative to double hcp La, bcc W and N₂ molecules.", "Our list of phases has no other structure of this formula, so none was compared."], "structure": {"cell": {"a": 3.642, "b": 4.011, "c": 13.048}, "sites": [["La", "4i", 0, 0, 0.3531], ["W", "2a", 0, 0, 0], ["N", "2d", 0.5, 0, 0.5], ["N", "4i", 0, 0, 0.1547]], "relaxed_in": "r²SCAN", "before_relaxation": {"source": "a calculated one from the Alexandria database", "space_group": "Immm", "cell": {"a": 3.626, "b": 4.042, "c": 13.071}, "sites": [["La", "4i", 0, 0, 0.3532], ["W", "2a", 0, 0, 0], ["N", "2d", 0.5, 0, 0.5], ["N", "4i", 0, 0, 0.1553]]}}, "values": {"formation_energy_eV_per_atom": -1.297, "energy_above_hull_meV_per_atom": 55, "cohesive_energy_eV_per_atom": 6.33, "band_gap_eV": 0.0, "states_at_fermi_level_per_eV_per_atom": 0.38, "unenhanced_sommerfeld_coefficient_mJ_per_K2_per_mol_of_atoms": 0.89, "density_g_per_cm3": 8.77, "volume_Å3_per_atom": 15.89, "magnetic_order": "none", "formation_energy_with_spin_orbit_eV_per_atom": -1.292, "band_gap_with_spin_orbit_eV": 0.0, "states_at_fermi_level_with_spin_orbit_per_eV_per_atom": 0.39, "dimensions_of_bonding": 3, "is_polar": false, "nearest_neighbours_Å": {"W–N": 2.01, "La–N": 2.59}, "neighbours": {"La": "7 N (1 at 2.59, 2 at 2.64 and 4 at 2.71 Å), 4 W at 3.32 Å and 9 La at 3.64 to 4.01 Å", "W": "4 N (2 at 2.01 and 2 at 2.02 Å) and 8 La at 3.32 Å", "N1": "2 W at 2.01 Å (180° apart) and 4 La at 2.64 Å", "N2": "1 W at 2.02 Å and 5 La (1 at 2.59 and 4 at 2.71 Å)"}, "shortest_distances_of_other_pairs_Å": {"W–W": 3.64}, "lowest_mixture_of_other_formulas": [{"formula": "La3WN5", "space_group": "P6_3mc", "share_of_atoms": 0.75, "formation_energy_eV_per_atom": -1.462, "structure_is_from": "our own calculations"}, {"formula": "LaN", "space_group": "I4mm", "share_of_atoms": 0.167, "formation_energy_eV_per_atom": -1.531, "structure_is_from": "our own calculations"}, {"formula": "W", "share_of_atoms": 0.083}], "energy_above_that_mixture_meV_per_atom": 55}, "notes_on_the_results": {"notes": ["Through its 7 N, La shares faces with 2 La, edges with 7 La and 4 W, and corners with 6 La and 1 W. Through its 4 N, W shares edges with 8 La, and corners with 2 La and 2 W (W–N–W 180°).", "The LaN in the mixture lies 12 meV per atom below a measured form, which is in space group Fm-3m (COD 1537959).", "The relaxed crystal is itself among the listed phases, one from Alexandria.", "No lower state came from starting with parallel or opposed spins."]}, "run_times": {"relaxation_and_ground_state": ["The learned potential PET-MAD, first guess at the structure, which DFT may not use (6 atoms): 11 s on 4 vCPUs (AMD EPYC).", "r²SCAN single point, 11 runs: from 4 s (6 atoms, 336 k-points, light settings) to 50 s (12 atoms, 168 k-points, spin-polarised, light settings) on 4 vCPUs, summing to 2.0 min.", "r²SCAN single point, 2 runs (12 atoms, 240 k-points, spin-polarised, light settings): 6 to 12 s each on 16 vCPUs (AMD EPYC).", "r²SCAN relaxation (6 atoms, 392 k-points, 6 steps): 8 s on 4 vCPUs (Intel Xeon 6975P-C).", "r²SCAN relaxation (6 atoms, 972 k-points, 4 steps): 9 s on 16 vCPUs (AMD EPYC).", "r²SCAN single point with band energies (6 atoms, 480 k-points, bands at 363 k-points): 5 s on 16 vCPUs (AMD EPYC).", "r²SCAN single point with density of states (6 atoms, 243 k-points, 1,944-point k-mesh for the density of states): 7 s on 4 vCPUs (Intel Xeon 6975P-C).", "r²SCAN+SOC single point with density of states (6 atoms, 243 k-points, 1,944-point k-mesh for the density of states): 66 s on 4 vCPUs (Intel Xeon Platinum 8259CL).", "Together these used 23 vCPU-minutes."]}}